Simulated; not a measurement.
{"formula": "Bi2CoTiO6", "space_group": "R3", "property": "surface energy and band edges", "of": {"face": "(0 0 0 1)", "terminations": ["Bi, with 3 O at 0.63 Å beneath it as cut", "Ti, with 3 O at 0.86 Å beneath it as cut"]}, "method": {"name": "r²SCAN+U (U = 2.3 eV on Co and 1.4 eV on Ti) on a slab", "program": "dft"}, "notes": ["The cut breaks 11.0 Bi–O (2.34 Å) and 11.0 Ti–O (2.09 Å) bonds per nm², for the two new faces together.", "The slab's two sides differ, so its energy and stress are their means, and any pair of numbers is in the order of the terminations.", "With a U, the d or f electrons at a face may have several states, and no other was sought.", "The slab is bare and stoichiometric. A learned potential (PET-OMat) chose its cut.", "The values leave out spin–orbit coupling.", "The remaining notes are on the crystal's structure and ground state.", "In our tests on oxides, the gap in r²SCAN with a U missed measured ones by 0.5 eV on average, and was about as often too wide as too narrow.", "With spin–orbit coupling a gap in r²SCAN+U is usually too narrow, so it needn't be nearer the real one than the gap without.", "r²SCAN+U can choose the wrong magnetic order, or give one to a crystal that really has none."], "caution": "Some of these results are doubtful; see the notes after them.", "structure": {"cell": {"a": 5.615, "c": 13.967}, "sites": [["Bi", "3a", 0, 0, 0], ["Bi", "3a", 0, 0, 0.4952], ["Co", "3a", 0, 0, 0.7211], ["Ti", "3a", 0, 0, 0.2188], ["O", "9b", 0.1006, 0.7342, 0.7835], ["O", "9b", 0.1029, 0.337, 0.2808]], "relaxed_in": "r²SCAN+U (U = 2.3 eV on Co and 1.4 eV on Ti)", "starting_structure": "a calculated one from the Alexandria database", "slab": {"atoms": 60, "thickness_A": 27.9, "surface_cell": {"a": 5.61, "b": 5.61, "gamma": 120.0}}}, "values": {"mean_surface_energy_J_per_m2": null, "ionisation_energy_eV": null, "electron_affinity_eV": null}, "ground_state": {"method": "r²SCAN+U", "program": "dft", "energy_above_hull_meV_per_atom": 22, "magnetic_order": "antiferromagnetic"}, "notes_on_the_results": {"notes": ["Those differ slightly, which adds to the error of any difference between the runs, and can by itself fail a check.", "As cut, the slab has an electric field inside, from a polar cut or from charge that passes between its sides, and it wasn't relaxed. Another termination of this face needn't have one. Such a field tilts a slab's levels, and makes its energy depend on its thickness. So its figures are unreliable, and none is given as a value."], "on_the_method": {"known_error": "None applies, since it gives no value."}}, "run_times": {"this_property": ["The learned potential PET-OMat, first guess at the structure, which DFT may not use (20 atoms): 14 s on 4 vCPUs (Intel Xeon).", "The learned potential PET-OMat, screening and relaxations of candidate slabs, 5 runs: from 65 s (at most 96 atoms, 1 face) to 5.7 min (at most 200 atoms, 6 faces) on 16 vCPUs, summing to 12 min.", "r²SCAN+U single point, with its SCF unconverged, 3 runs (100 atoms, spin-polarised, cell with vacuum): from 58 min (8 k-points) to 2.8 h (12 k-points) on 16 vCPUs (Intel Xeon), summing to 5.8 h.", "r²SCAN+U single point (100 atoms, 8 k-points, spin-polarised, cell with vacuum): 2.2 h on 32 vCPUs (Intel Xeon).", "r²SCAN+U single point, 2 runs (20 atoms, spin-polarised): 78 s (48 k-points) and 87 s (56 k-points) on 4 vCPUs (Intel Xeon).", "r²SCAN+U single point, 12 runs (spin-polarised): from 32 s (20 atoms, 72 k-points) to 17 min (120 atoms, 8 k-points, cell with vacuum) on 16 vCPUs (Intel Xeon), summing to 93 min.", "r²SCAN+U single point, 2 runs (120 atoms, 40 k-points, spin-polarised, cell with vacuum): 32 min each on 32 vCPUs (Intel Xeon).", "r²SCAN+U single point, out of memory, 2 runs (100 atoms, spin-polarised, cell with vacuum): 8 s (12 k-points) and 24 s (50 k-points) on 32 vCPUs (Intel Xeon).", "r²SCAN+U relaxation in a fixed cell, 3 runs (spin-polarised): from 49 s (20 atoms, 72 k-points, 6 steps) to 12 min (120 atoms, 6 k-points, cell with vacuum, 8 steps) on 16 vCPUs (Intel Xeon), summing to 17 min.", "r²SCAN+U single point with band energies (120 atoms, 8 k-points, bands at 22 k-points, spin-polarised, cell with vacuum): 12 min on 16 vCPUs (Intel Xeon).", "r²SCAN+U single point with band energies (20 atoms, 32 k-points, bands at 1 k-point, spin-polarised): 34 s on 4 vCPUs (Intel Xeon).", "HSE06 single point with band energies (20 atoms, 32 k-points, bands at 2 k-points, spin-polarised): 2.2 min on 16 vCPUs (AMD EPYC).", "HSE06 single point (80 atoms, 3 k-points, spin-polarised, cell with vacuum): 2.4 h on 32 vCPUs (Intel Xeon).", "Together these used 311 vCPU-hours.", "These runs were for 6 cuts of its faces together."]}}